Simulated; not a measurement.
{"formula": "TiRh", "space_group": "Pm-3m", "property": "surface energy and work function", "of": {"face": "(1 1 0)", "termination": "TiRh, with TiRh at 2.19 Å beneath it as cut"}, "method": {"name": "r²SCAN on a slab", "program": "dft", "known_error": "In our r²SCAN tests, work functions were 0.2 eV too low on average and up to 0.7 (37 faces of 16 crystals), and five elements' mean surface energies within 21% of measurement; compounds' are untested."}, "notes": ["The surface stress is rough: in our test on one face of a metal, it went from 0.8 to 1.9 N/m with the mesh and the thickness.", "The cut breaks 29.6 Ti–Rh (2.68 Å), 14.8 Rh–Rh (3.09 Å) and 14.8 Ti–Ti (3.09 Å) bonds per nm², for the two new faces together.", "The slab is bare and stoichiometric. A learned potential (PET-OMat) chose its cut and starting positions, from which r²SCAN relaxed it. A reconstruction may have been missed, and no other thickness was tried.", "The remaining notes are on the crystal's structure and ground state.", "A real form can lie above another if it is made at high pressure or temperature. DFT can also misrank two forms, as r²SCAN puts rutile above anatase, and hcp Co above bcc."], "values": {"surface_energy_J_per_m2": 1.62, "work_function_eV": 4.18, "tensile_surface_stress_averaged_over_directions_N_per_m": 3.4, "outer_atoms_move_out_from_slab_middle_A": {"Rh": -0.21, "Ti": 0.07}}, "structure": {"cell": {"a": 3.09}, "sites": [["Ti", "1a", 0, 0, 0], ["Rh", "1b", 0.5, 0.5, 0.5]], "relaxed_in": "r²SCAN", "starting_structure": "a calculated one from the Materials Project", "slab": {"atoms": 14, "thickness_A": 15.3, "surface_cell": {"a": 3.09, "b": 4.37, "gamma": 90.0}}}, "ground_state": {"method": "r²SCAN", "program": "dft", "energy_above_hull_meV_per_atom": 46, "magnetic_order": "none"}, "notes_on_the_results": {"notes": ["The remaining notes are on the crystal's structure and ground state.", "The crystal lies 46 meV per atom above another structure of this formula, one built by analogy with a form of ZrRh, in space group Cmcm."]}, "run_times": {"this_property": ["The learned potential PET-OMat, first guess at the structure, which DFT may not use (2 atoms): 6 s on 4 vCPUs (AMD EPYC).", "The learned potential PET-OMat, screening and relaxations of candidate slabs, 3 runs (at most 112 atoms): from 15 s (1 face) to 49 s (7 faces) on 16 vCPUs (AMD EPYC), summing to 80 s.", "r²SCAN relaxation in a fixed cell, 7 runs (cell with vacuum): from 11 s (10 atoms, 144 k-points, 6 steps) to 32 s (36 atoms, 45 k-points, 5 steps) on 16 vCPUs, summing to 2.5 min.", "r²SCAN single point, 6 runs (cell with vacuum): from 18 s (20 atoms, 169 k-points) to 3.3 min (36 atoms, 104 k-points) on 16 vCPUs, summing to 5.5 min.", "r²SCAN single point, 7 runs: from 9 s (2 atoms, 6,804 k-points) to 45 s (4 atoms, 3,848 k-points) on 4 vCPUs, summing to 2.4 min.", "Together these used 2.7 vCPU-hours.", "These runs were for 7 cuts of its faces together."]}}